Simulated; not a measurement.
{"formula": "TiAg2", "space_group": "P6/mmm", "property": "optical response and colour of a metal", "method": {"name": "r²SCAN", "program": "dft", "known_error": "In our tests on 21 metals, its reflectance near 633 nm missed the measured one by 4 percentage points in the median, but by 19 to 28 in copper, TiN and AuAl₂, and in an earlier test by 38 in VN."}, "notes": ["The spectrum is that of independent particles, without local fields or spin–orbit coupling. The free electrons' damping isn't calculated, but taken as 0.1 eV. The transitions between bands are smeared by 0.1 eV, and their lifetimes, which would smooth peaks and dips, are left out.", "A reflectance is a flat surface's at normal incidence, and the colour is that of its mirror reflection in daylight. They and ε are means over polarisations. The film is free-standing and has that mean ε, and the sunlight is AM1.5G. The sphere is far smaller than the wavelength, and a value for a range is a mean over photon energy.", "r²SCAN puts the filled d bands of Ag too high, so any transitions from them begin too low, in a true metal by some tenths of an eV.", "The lowest plasmon is taken as the first energy at which ε₁ rises through zero with an ε₂ under 2, or under 5 if that zero is sharp. The strongest peak of energy loss can lie far higher. Over 8 eV ε₁ often grazes zero, so the plasmon can be many eV wide, and another zero could have counted. Its energy hasn't been tested against measurement."], "caution": "The crystal's structure or ground state is in some doubt; see the notes after the results.", "structure": {"cell": {"a": 4.659, "c": 2.703}, "sites": [["Ti", "1a", 0, 0, 0], ["Ag", "2d", "1/3", "2/3", 0.5]], "relaxed_in": "r²SCAN", "starting_structure": "a guess, made by putting other elements into a known structure and scaling its cell"}, "values": {"unscreened_plasma_energy_of_free_electrons_eV": 4.75, "least_unscreened_plasma_energy_over_polarisations_eV": 4.19, "polarisation_of_plasmon_and_onset": "along c", "lowest_plasmon_eV": 10.12, "interband_onset_eV": null, "reflectance_percent": {"450 nm": 46, "550 nm": 60, "633 nm": 65, "650 nm": 65}, "permittivity_at_633_nm": {"ε1": -12, "ε2": 19}, "interband_ε2": {"0.5 eV": 21, "0.75 eV": 17, "1 eV": 28, "1.25 eV": 47, "1.5 eV": 44, "2 eV": 18, "3 eV": 9.9, "5 eV": 6.8}, "plasmonic_quality_−ε1/ε2_at_633_nm": 0.64, "colour_CIELAB": {"L*": 82, "a*": -1, "b*": 13, "C*": 13}, "sunlight_absorbed_by_an_opaque_piece_percent": 39, "daylight_through_a_10_nm_film_percent": 29, "width_of_hyperbolic_range_eV": 0.0, "absorption_of_a_small_sphere_in_water_um2_per_um3": {"400 to 700 nm": 21, "700 to 1350 nm": 3.7}, "mean_interband_ε2_from_800_to_2500_nm": 32}, "ground_state": {"method": "r²SCAN", "program": "dft", "energy_above_hull_meV_per_atom": 151, "magnetic_order": "none"}, "notes_on_the_results": {"notes": ["The free electrons' plasma energy is 4.75 eV (4.2 across c and 5.7 along c). The plasmon is given for light polarised along c, where the crystal conducts best. That polarisation's ε₁ first rises through zero at 0.80 eV, but with an ε₂ of 28 that is too damped to count as a plasmon. The lowest zero that is sharp, or has little loss, is the plasmon at 10.12 eV. By axis, the lowest plasmons are: 5.66 eV (a zero at 0.79 eV is too damped) across c and none under 8 eV (a zero at 0.80 eV is too damped) along c.", "Up to 8 eV, the mean ε₂ of the transitions between bands has local peaks of 51 at 1.4 eV, 13 at 3.8 eV and 8.1 at 6.2 eV. For light polarised along c, the ε₂ of the transitions between bands is already over 1 at 0.3 eV, the lowest energy that is looked at, so no onset is given. A clear window, in which it stays under 1 just above the plasmon, is looked for only where the plasmon lies under 5 eV.", "At 633 nm, by axis, ε is −5.9 + 15i across c and −25 + 26i along c. Depending on the polarisation, it reflects 58% across c and 77% along c, a contrast of 19 points.", "Between 0.5 and 5 eV, a small sphere of it in water absorbs with its most prominent peak at 3.04 eV, where its cross-section for each volume is 30 μm² per μm³ and ε is 0.52 + 6.7i for the polarisation that absorbs most. By 5 eV that cross-section has risen further, to 72. The sphere's plasmon needs ε₁ near −3.5 and a small ε₂.", "From 2.97 eV to 4.13 eV, ε₁ is negative for one polarisation and positive for another, and that is the widest of several such stretches. But to count as hyperbolic it has to be larger in size than ε₂ in both, and no such range is 0.05 eV wide. Within that stretch it comes nearest at 3.38 eV, where ε is 4.3 + 6.5i across c and −5.4 + 8.1i along c.", "The remaining notes are on the crystal's structure and ground state.", "Another structure of this formula, one from Alexandria in space group P4/nmm, lies 140 meV per atom below the crystal."]}, "run_times": {"this_property": ["r²SCAN single point with independent-particle optics (3 atoms, 1,600 k-points, 47 bands, k·p interpolation between the k-points): 36 s on 4 vCPUs (Intel Xeon)."]}}